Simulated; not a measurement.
{"property": "adsorption energy", "adsorbate": "MgCp2", "adsorbate_name": "bis(cyclopentadienyl)magnesium", "adsorbate_formula": "C10H10Mg", "surface": "bare W(110)", "series": ["Adsorption of the compounds MCp2 on bare W(110), changing the central atom M", "Adsorption of MgCp2 on the close-packed faces of bare metals, changing the metal", "Adsorption of MgCp2 on the metals, nitrides and oxides that meet in selective deposition, changing the surface"], "definition": "The energy of the slab with one adsorbate, less those of the relaxed clean slab and the free adsorbate, so that a negative one means binding. It has no zero-point, thermal or spin–orbit term.", "method": "Plane-wave PAW DFT, with a dipole correction and Gaussian smearing of 0.2 eV, extrapolated to none. r²SCAN+rVV10 relaxed the slabs at a cutoff of 570 eV with a Γ-centred 3×3 mesh. rev-vdW-DF2 and vdW-DF2 each relaxed the lowest structure and its references again, with no search of its own (so a looser form may be lower in it) and with the slab scaled to its own lattice, at 510 eV (570 for vdW-DF2). The free adsorbate is in a box, at Γ with 0.01 eV of smearing, relaxed from a conformer that the learned potential OrbMol chose. The DFT code's cutoffs are the middle of a smooth edge, and its single points have its search for lower electronic states. The slab's runs have no spin.", "slab": "The slab was cut from the bulk crystal, with 4 atomic layers. The lowest 2 are held at the bulk's places. Its cell has 64 W, and one adsorbate on one side, which is 0.88 per nm².", "search": "The learned potential PET-MAD with D3 and another learned potential proposed poses from 240 starts and 48 further moves. DFT took a few steps in 14 trials, and went on to relax 3. The search was for the whole molecule, and didn't look for its reactions, whose products may lie much lower. A further search with PET-MAD, from 80 more starts, let the molecule's ligands slip on its metal, and DFT's trials include its best whole poses. Starts were put in contact, so a barrier may lie between the gas and a structure here.", "known_errors": "Against 16 measured energies of NH₃ and small organic molecules on Cu, Ag, Au and Pt, r²SCAN+rVV10 failed our check. It missed them by 0.22 eV on average (31% of their mean), always binding too strongly, and changes between like cases by 0.22 eV (42%). The other methods' errors in the energies were 11% in rev-vdW-DF2, 34% in vdW-DF2 and 55% in RPBE (4 cases). None of those adsorbates had Mg. Against the RPA on its own structures, on Cu, Ru, Mo and TiN, r²SCAN+rVV10 bound molecules more strongly by 0.42 eV on average (44%, in 38 cases), and atoms and radicals by 0.45 eV (12%, in 17). rev-vdW-DF2 did so by 21% and 13%. In 70 random cases, two searches that were at least as thorough as this one differed by over 0.05 eV in five (by up to 1.2 eV, or about 50%), and in a sixth only one of them found a minimum with the molecule whole. So a lower structure is missed in a few per cent or more. In 25 cases, 1.3 to 2 times the area moved the energy by 0.02 eV on average (1%), and 0.19 at most. On ten metallic faces two more held layers moved CO's and O's energies by 0.06 eV on average (2%), and by 0.13 at most.", "notes": ["A ligand has slipped or loosened, so that 2 of the molecule's 10 Mg–C bonds are still near a normal length."], "doubts": ["Some of these results are doubtful; see the notes after them."], "adsorption_energy_eV": {"r²SCAN+rVV10": -3.1, "rev-vdW-DF2": -2.8, "vdW-DF2": -0.65}, "agreement": "The 3 functionals agree on the sign. They span 2.45 eV, or 79% of r²SCAN+rVV10's value.", "in_r²SCAN+rVV10": {"geometry": {"about": "A bond here is a distance within 0.4 Å of the sum of two covalent radii, or 0.3 Å with H.", "binding": "Its Mg is bonded to 4 W of the surface; 4 of its C are each bonded to 1 W of the surface; 2 of its C are each bonded to 3 W of the surface; 2 of its H are each bonded to 1 W of the surface. Within the adsorbate 6 Mg–C bonds opened.", "bonds_to_the_surface": {"adsorbate Mg (which had bonds to 10 C) to surface W": {"ang": [2.79, 2.8, 3.0, 3.0], "bond_index_ICOBI": [0.14, 0.13, 0.09, 0.09]}, "adsorbate C (which had bonds to 2 C, 1 H and 1 Mg) to surface W": {"ang": [2.26, 2.26, 2.29, 2.29, 2.33, 2.33, 2.47, 2.47, 2.51, 2.51], "bond_index_ICOBI": [0.45, 0.45, 0.36, 0.36, 0.44, 0.44, 0.22, 0.22, 0.18, 0.18]}, "adsorbate H (which had bonds to 1 C) to surface W": {"ang": [2.03, 2.03], "bond_index_ICOBI": [0.09, 0.09]}}, "height_of_its_lowest_C_over_the_outermost_W_ang": 1.8, "its_most_changed_bonds_free_and_adsorbed_ang": {"Mg–C": [[2.322, 3.687], [2.322, 3.683], [2.322, 3.555], [2.322, 3.552]], "C–C": [[1.418, 1.501], [1.418, 1.501], [1.418, 1.499], [1.418, 1.499]], "C–H": [[1.08, 1.147], [1.08, 1.147], [1.08, 1.089], [1.08, 1.088]]}, "largest_move_in_the_slab_but_for_H_ang": {"W": 0.17}, "shortest_distance_to_its_periodic_images_ang": 2.08}, "parts_of_the_energy_eV": {"straining_the_slab": 0.83, "straining_the_adsorbate": 6.16, "between_its_periodic_images_without_the_slab": 0.0, "joining_the_two_in_those_shapes": -10.09}, "rVV10's_term_within_the_whole_eV": -1.09, "bader_charges_e": {"net_on_the_adsorbate's_atoms": -0.84, "at_its_closest_bonds_before_and_after": {"adsorbate Mg (which had bonds to 10 C)": [1.71, 1.61], "adsorbate H (which had bonds to 1 C)": [0.03, -0.02], "adsorbate C (which had bonds to 2 C, 1 H and 1 Mg)": [-0.2, -0.26], "surface W": [-0.06, -0.29]}}, "dipole_of_the_free_adsorbate_debye": 0.0, "work_function_clean_and_covered_eV": [4.99, 3.59], "d_band_centre_of_the_clean_site_from_the_fermi_level_eV": {"W": 0.0}, "other_relaxed_structures": [{"binding": "Its Mg is bonded to 4 W of the surface; 2 of its C are each bonded to 2 W of the surface; 1 of its C is bonded to 3 W of the surface; 3 of its C are each bonded to 1 W of the surface; 3 of its H are each bonded to 1 W of the surface. Within the adsorbate 4 Mg–C bonds opened.", "closest_bonds": ["adsorbate Mg (which had bonds to 10 C) to surface W, 2.69 Å", "adsorbate C (which had bonds to 2 C, 1 H and 1 Mg) to surface W, 2.18 Å"], "energy_from_the_same_zero_eV": -3.01}, {"binding": "5 of its C are each bonded to 1 W of the surface.", "closest_bonds": ["adsorbate C (which had bonds to 2 C, 1 H and 1 Mg) to surface W, 2.14 Å", "adsorbate C (which had bonds to 2 C, 1 H and 1 Mg) to surface W, 2.14 Å"], "energy_from_the_same_zero_eV": -2.24}], "structure": {"about": "In Å, from the slab's nearest atom, with z along the outward normal.", "cell_ang": [[10.951, 0.0, 0.0], [-3.65, 10.325, 0.0], [0.0, 0.0, 28.0]], "adsorbate": ["Mg -2.79 3.87 2.23", "C -3.61 5.54 3.51", "C -4.66 5.62 2.48", "C -4.49 6.97 1.86", "C -3.21 7.53 2.40", "C -2.75 6.60 3.40", "H -3.61 4.81 4.32", "H -5.66 5.30 2.75", "H -5.42 7.62 2.02", "H -3.14 8.59 2.66", "H -1.88 6.78 4.03", "C -1.08 0.78 1.86", "C -0.91 2.13 2.48", "C -1.96 2.21 3.51", "C -2.82 1.15 3.40", "C -2.36 0.22 2.40", "H -0.15 0.13 2.02", "H 0.09 2.45 2.75", "H -1.96 2.93 4.33", "H -3.68 0.97 4.03", "H -2.43 -0.84 2.66"], "nearest_atoms_of_the_slab": ["W 0.00 0.00 0.00", "W -5.57 7.75 0.00", "W -2.77 7.72 0.19", "W -2.80 0.03 0.19", "W -4.59 5.14 0.20", "W -0.98 2.61 0.20", "W -3.76 2.56 -0.04", "W -1.82 5.19 -0.04", "W 1.80 2.59 0.01", "W -7.38 5.16 0.01", "W 2.69 -0.01 0.02", "W -8.27 7.76 0.02"]}}, "as_the_other_functionals_relaxed_it": {"rev-vdW-DF2": {"lattice_longer_by_percent": 0.3, "bond_from_its_Mg_to_W_ang": 2.8}, "vdW-DF2": {"lattice_longer_by_percent": 2.7, "bond_from_its_Mg_to_W_ang": 2.83}}, "orbital_levels_from_the_vacuum_eV": {"about": "An empty level within 1.2 eV of the vacuum is left out.", "r²SCAN+rVV10": {"free_adsorbate": {"highest_filled": -5.53}}}, "notes_on_the_results": {"doubts": ["It counts as whole, but has 6 Mg–C bonds stretched by over 18%, and so has gone part of the way to a reaction."]}, "runs_below": "They are those on the slab with its adsorbate, and any that ran out of memory. The references' had like inputs, and are left out with their warnings. The first steps were stopped after six on purpose, which the DFT code can call a failure.", "run_times": ["relaxations with a learned potential, and not DFT (85 atoms): 38 s on one shared H100.", "search for poses with the learned potential PET-MAD-S 1.6.0 and D3, 2 runs (85 atoms): 779 to 1,174 s each on 16 vCPUs (AMD EPYC, Intel Xeon).", "r²SCAN+rVV10 first steps from several poses in the DFT code, 4 runs (85 atoms): 770 to 2,636 s each on 8 vCPUs (AMD EPYC, Intel Xeon).", "r²SCAN+rVV10 relaxation, 3 runs (85 atoms): 163 to 625 s each on 8 vCPUs (AMD EPYC).", "run in the DFT code that needed more memory, 2 runs: 329 to 465 s each on 8 vCPUs (AMD EPYC).", "r²SCAN+rVV10 single point (85 atoms): 370 s on 16 vCPUs (AMD EPYC).", "r²SCAN+rVV10 single point, 2 runs (85 atoms): 548 to 694 s each on 8 vCPUs (Intel Xeon).", "rev-vdW-DF2 relaxation (85 atoms): 817 s on 8 vCPUs (Intel Xeon).", "rev-vdW-DF2 single point (85 atoms): 234 s on 8 vCPUs (Intel Xeon).", "vdW-DF2 relaxation (85 atoms): 486 s on 8 vCPUs (AMD EPYC).", "vdW-DF2 single point (85 atoms): 148 s on 16 vCPUs (Intel Xeon)."]}